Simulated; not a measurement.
{"formula": "Ba3Fe2ZrO9", "space_group": "P-3m1", "property": "orbital make-up of the electronic states", "method": {"name": "r²SCAN+U (U = 2.5 eV on Fe), with Löwdin's projections of the states", "program": "our DFT code", "known_error": "In our tests on eleven compounds of Cr to Ni, VASP's U, which acts on other orbitals than our DFT code's, gave the d states 1 to 9 points more of the valence edge, in one made the lowest empty state another band's, and moved the d states' centre up by up to 0.4 eV and the anion's p down by up to 0.6 in the five where those were compared, while another choice of orbitals often changes a share by 10 to 60% of itself."}, "notes": ["Our DFT code projects the states on free atoms' orbitals, made orthogonal by Löwdin's method, and our own script averages over energy, so counts and shares are approximate.", "A shell's centre is the mean energy of the middle 80% of its filled states, over all its element's atoms, and its marks are the means around their 10% and 90% points. Its count includes its share of the bonds, so a formally empty shell has one too.", "What a shell has below the lowest energy that is counted, as in the 2s bands of N, O and F, is left out, so its count can be short.", "Energies are from the Fermi level, and states are counted down to −12 eV, or −17 for Ba 5p. A shell may have gaps between its marks, so its centre is a mean and needn't be a level. Weight in a distant band can pull a mark far out, and the centre too.", "The U lowers the filled states of the shell that it acts on and raises the empty ones, so these figures depend on its size.", "Densities of states are of both spins, and are converged to about 5%, except beside narrow peaks and in dips. Those at the Fermi level are averaged over about 0.1 eV, so beside a steep edge they take in its tail.", "The rest of the states lies in shells that aren't named, such as most elements' outer s, or in no orbital, as between the atoms. Most metals' empty p shells aren't projected on, so their neighbours' counts and shares take in part of that weight.", "The empty d shell of Ba is projected on for the shares, and not for the counts.", "The d shell of Ba is wide enough to take in part of the neighbours' states, so its weight at the Fermi level can be too high.", "These states are calculated without spin–orbit coupling, which would split Ba 5p.", "The remaining notes are on the crystal's structure and ground state.", "r²SCAN+U can choose the wrong magnetic order, or give one to a crystal that really has none."], "caution": "The crystal's structure or ground state is in some doubt; see the notes after the results.", "values": {"filled_shells": {"Ba 5p": {"electrons_per_atom": 5.9, "centre_eV": -10.19, "lower_mark_eV": -10.5, "upper_mark_eV": -8.5}, "Fe 3d": {"electrons_per_atom": 5.6, "centre_eV": -5.74, "lower_mark_eV": -6.7, "upper_mark_eV": -2.1}, "Zr 4d": {"electrons_per_atom": 1.9, "centre_eV": -3.05, "lower_mark_eV": -6.2, "upper_mark_eV": -1.5}, "O 2p": {"electrons_per_atom": 5.1, "centre_eV": -2.02, "lower_mark_eV": -4.6, "upper_mark_eV": -0.6}}, "states_at_the_fermi_level_per_eV_per_atom": 0.082, "mean_states_per_eV_per_atom_in_ranges_from_the_fermi_level": {"−1.5 to 0 eV": 0.96, "−0.3 to 0 eV": 0.37, "0 to 0.3 eV": 0.049, "0 to 1.5 eV": 0.089}, "shares_at_the_fermi_level_percent": {"O 2p": 82, "Fe 3d": 12, "Zr 4d": 1, "the rest": 4}, "states_at_the_fermi_level_per_eV_per_atom_of_its_element": {"Ba 5d": 0.002, "Fe 3d": 0.073, "Zr 4d": 0.013, "O 2p": 0.11}}, "structure": {"cell": {"a": 5.709, "c": 6.993}, "sites": [["Ba", "1a", 0, 0, 0], ["Ba", "2d", "1/3", "2/3", 0.3249], ["Fe", "2d", "1/3", "2/3", 0.8351], ["Zr", "1b", 0, 0, 0.5], ["O", "3e", 0.5, 0, 0], ["O", "6i", 0.1718, 0.8282, 0.6742]], "relaxed_in": "r²SCAN+U (U = 2.5 eV on Fe)", "starting_structure": "a calculated one from the Alexandria database"}, "ground_state": {"method": "r²SCAN+U", "program": "our DFT code", "energy_above_hull_meV_per_atom": 41, "magnetic_order": "ferromagnetic"}, "notes_on_the_results": {"notes": ["Within 1.5 eV of the Fermi level the density of states, per eV and atom and averaged over about 0.1 eV, is highest (1.35) at −1.10 eV. It stays above half of that from −2.03 to −0.33 eV, which reaches beyond those 1.5 eV. Unaveraged, it is under 0.002, as in a gap or a very light band, from about +1.35 to +1.65 eV.", "The remaining notes are on the crystal's structure and ground state.", "The Fe ions lie on a symmetry axis and, by a rough count from the net moment, may have their d level partly filled, and no run started from a Jahn–Teller distortion that alternates from ion to ion. So r²SCAN+U could have missed a gap that needs such a distortion, or an order of the orbitals or charges.", "The electrons with a U may settle in several states, and this is the lowest that a search found in this cell.", "The crystal comes out as a metal with its U, which suits insulators: a U favours moments, and an order of charges or orbitals that would open a gap can be missed."]}, "run_times": {"this_property": ["Our DFT code, r²SCAN+U single point with density of states, 2 runs (15 atoms, 245 k-points, 1,690-point k-mesh for the density of states, spin-polarised): 49 to 76 s each on 16 vCPUs (AMD EPYC).", "Of these, the runs added for the analysis of the shells (methods run: r²SCAN+U) used 13 vCPU-minutes.", "Of these, the runs added for the analysis of the Fermi level (methods run: r²SCAN+U) used 20 vCPU-minutes.", "A calculation may also rest on runs that weren't added for it."]}}